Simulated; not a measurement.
{"formula": "Ta2Ni3S8", "space_group": "Pbam", "property": "elastic stiffness", "method": {"name": "r²SCAN, from the stresses under strains of about 1% with the atoms relaxed, at 0 K", "program": "dft", "known_error": "In our tests of r²SCAN on semiconductors and insulators without moments, the bulk modulus was typically 6% from the measured one (167 crystals), and the shear modulus 4%, mostly too high (57)."}, "notes": ["The constants are the independent ones, in Voigt's notation, with x along a and y in the plane of a and b.", "The first three moduli are a polycrystal's, as Hill's means of Reuss's and Voigt's bounds, and they give the sound speeds and the Debye temperature. The hydrostatic bulk modulus is a single crystal's, in the limit of zero pressure. The minimum conductivity is Cahill's estimate of what vibrations alone would carry in the same solid fully disordered, at high temperature, and isn't the crystal's.", "An elastically stable crystal can still have unstable vibrations.", "The values leave out spin–orbit coupling."], "structure": {"cell": {"a": 10.36, "b": 14.264, "c": 3.327}, "sites": [["Ni", "2a", 0, 0, 0], ["Ni", "4g", 0.1484, 0.2681, 0], ["Ta", "4h", 0.1888, 0.8742, 0.5], ["S", "4g", 0.015, 0.8455, 0], ["S", "4g", 0.2122, -0.0002, 0], ["S", "4h", 0.0788, 0.3604, 0.5], ["S", "4h", 0.2321, 0.7086, 0.5]], "relaxed_in": "r²SCAN", "starting_structure": "a measured one from the Crystallography Open Database"}, "values": {"bulk_modulus_GPa": 37.3, "shear_modulus_GPa": 31.1, "young_modulus_GPa": 73.0, "poisson_ratio": 0.17, "elastically_stable": true, "elastic_constants_GPa": {"C11": 44.7, "C12": 14.6, "C13": 11.8, "C22": 68.8, "C23": 15.5, "C33": 188, "C44": 21.8, "C55": 25.8, "C66": 38.7}, "density_g_per_cm3": 5.37, "hydrostatic_bulk_modulus_GPa": 31.7, "bulk_modulus_bounds_GPa": [31.7, 42.8], "shear_modulus_bounds_GPa": [27.7, 34.6], "universal_anisotropy_index": 1.6, "bulk_over_shear_modulus": 1.2, "young_moduli_along_x_y_z_GPa": [41.2, 63.3, 183], "linear_compressibilities_along_x_y_z_per_TPa": [18.2, 9.91, 3.36], "longitudinal_sound_speed_km_per_s": 3.83, "transverse_sound_speed_km_per_s": 2.41, "mean_sound_speed_km_per_s": 2.65, "debye_temperature_K": 296, "minimum_lattice_thermal_conductivity_W_per_m_K": 0.68}, "ground_state": {"method": "r²SCAN", "program": "dft", "energy_above_hull_meV_per_atom": 0, "magnetic_order": "none"}, "notes_on_the_results": {"notes": ["The remaining notes are on the crystal's structure and ground state.", "At its size, the gap in r²SCAN is typically 20 to 40% too narrow, by our tests, and can be under half the real one."]}, "run_times": {"this_property": ["r²SCAN relaxation in a fixed cell for the elastic constants, 7 runs (26 atoms, 108 k-points): from 24 s (2 steps) to 70 s (5 steps) on 16 vCPUs (AMD EPYC), summing to 5.9 min.", "r²SCAN single point for the elastic constants (26 atoms, 108 k-points): 13 s on 16 vCPUs (AMD EPYC).", "Together these used 98 vCPU-minutes."]}}